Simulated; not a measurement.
{"formula": "Li2Rh3B2", "space_group": "Pbam", "property": "relaxed structure and formation energy", "method": {"name": "r²SCAN", "program": "dft", "known_error": "On alloys and other crystals with few anions or none in our tests, it missed measured formation enthalpies by 0.05 eV per atom and volumes by 1.5% on average. Its competing phases and elements may have used one too. Put on one zero, their energies agreed within 0.13 meV per atom in nine of ten, but about one magnetic run in fifty ended in another state."}, "notes": ["A learned potential took the relaxation's first steps, and DFT finished it. No distortion of lower symmetry was looked for, except any that an order of spins or orbitals brings, so the crystal may be unstable against one.", "The hull is built from a list of measured and predicted phases of these elements, in the same method. Most of those were relaxed by a learned potential and then loosely by DFT, which in a few left the potential's cell as it was.", "In our tests the cohesive energies of 22 transition metals missed by 0.4 eV per atom on average, and a compound carries its elements' errors in proportion.", "The states at the Fermi level are averaged over about 0.1 eV.", "A label such as Rh1 counts that element's sites, in the structure's order.", "The formation energy is relative to bcc Li, fcc Rh and α-rhombohedral B.", "Our list of phases has no other structure of this formula, so none was compared."], "structure": {"cell": {"a": 5.753, "b": 9.461, "c": 2.828}, "sites": [["Li", "4g", 0.161, 0.4256, 0], ["Rh", "2b", 0, 0, 0.5], ["Rh", "4h", 0.1664, 0.7216, 0.5], ["B", "4g", 0.0631, 0.1688, 0]], "relaxed_in": "r²SCAN", "before_relaxation": {"source": "a calculated one from the Materials Project", "space_group": "Pbam", "cell": {"a": 5.758, "b": 9.449, "c": 2.831}, "sites": [["Li", "4g", 0.1601, 0.4256, 0], ["Rh", "2b", 0, 0, 0.5], ["Rh", "4h", 0.1664, 0.7211, 0.5], ["B", "4g", 0.0625, 0.1691, 0]]}}, "values": {"formation_energy_eV_per_atom": -0.529, "energy_above_hull_meV_per_atom": 0, "cohesive_energy_eV_per_atom": 5.08, "band_gap_eV": 0.0, "states_at_fermi_level_per_eV_per_atom": 0.16, "unenhanced_sommerfeld_coefficient_mJ_per_K2_per_mol_of_atoms": 0.39, "density_g_per_cm3": 7.43, "volume_Å3_per_atom": 10.99, "magnetic_order": "none", "dimensions_of_bonding": 3, "is_polar": false, "nearest_neighbours_Å": {"Rh–B": 2.16, "Li–Li": 2.33}, "neighbours": {"Li": "3 Li (1 at 2.33 and 2 at 2.83 Å), 3 B (1 at 2.48, 1 at 2.49 and 1 at 2.80 Å) and 6 Rh (2 at 2.51, 2 at 2.59 and 2 at 2.74 Å)", "Rh1": "4 B at 2.16 Å, 4 Li at 2.51 Å and 6 Rh (2 at 2.80, 2 at 2.83 and 2 at 2.84 Å)", "Rh2": "4 B (2 at 2.16 and 2 at 2.20 Å), 4 Li (2 at 2.59 and 2 at 2.74 Å) and 6 Rh at 2.80 to 2.93 Å", "B": "6 Rh (4 at 2.16 and 2 at 2.20 Å) and 3 Li (1 at 2.48, 1 at 2.49 and 1 at 2.80 Å)"}, "lowest_mixture_of_other_formulas": [{"formula": "Li5Rh6B4", "space_group": "P4/mmm", "share_of_atoms": 0.857, "formation_energy_eV_per_atom": -0.511, "structure_is_from": "our own calculations"}, {"formula": "Rh3B2", "space_group": "P6_3/mmc", "share_of_atoms": 0.143, "formation_energy_eV_per_atom": -0.376, "structure_is_from": "our own calculations"}], "energy_above_that_mixture_meV_per_atom": -38}, "notes_on_the_results": {"notes": ["The relaxed crystal is itself among the listed phases, one from the Materials Project, and the Materials Project or the COD lists a sample in its space group.", "No lower state came from starting with parallel spins.", "Its electrons could fill whole bands, but these overlap the next by at least 1.95 eV."]}, "run_times": {"relaxation_and_ground_state": ["r²SCAN single point, 4 runs (14 atoms): from 12 s (60 k-points, spin-polarised) to 22 s (210 k-points, spin-polarised, light settings) on 4 vCPUs (AMD EPYC), summing to 64 s.", "r²SCAN single point (14 atoms, 576 k-points): 9 s on 16 vCPUs (AMD EPYC).", "r²SCAN relaxation (14 atoms, 240 k-points, 7 steps): 12 s on 16 vCPUs (AMD EPYC).", "r²SCAN single point with band energies (14 atoms, 270 k-points, bands at 251 k-points): 8 s on 16 vCPUs (AMD EPYC).", "Together these used 12 vCPU-minutes."]}}